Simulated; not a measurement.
{"formula": "Ba3CaP2N6", "space_group": "P-3m1", "property": "phonon spectrum", "method": {"name": "harmonic phonons by finite displacements in r²SCAN", "program": "Our DFT code for the forces and phonopy 4.13 for the interpolation, with our own scripts for the force constants and sums", "known_error": "In our tests of r²SCAN, 11 of 136 crystals with a measured structure had an imaginary mode, and in 7 crystals whose lowest mode was at 20i to 73i cm⁻¹, VASP's lay within 9 cm⁻¹ of it."}, "notes": ["The force constants are from frozen waves at 4 distinct wavevectors, on a superlattice that is at least 12 Å across.", "The LO–TO splitting is from Born charges and ε∞ found by perturbation theory in our DFT code with r²SCAN.", "The optical frequencies at Γ are without the shift of the longitudinal modes.", "The zone's boundary is listed only where a wave doubles the cell.", "The dispersion's lines are in the reciprocal axes of the conventional cell, and run from Γ up to the wave that doubles the primitive cell. A point with * is interpolated, which is least sure for the lowest branches, and can make a real mode imaginary. At ζ = 0 the longitudinal modes have their shift for that direction. A mode with * that lies below the lowest calculated one may be the interpolation's own error.", "A negative frequency is an imaginary one."], "caution": "Some of these results are doubtful; see the notes after them.", "structure": {"cell": {"a": 6.016, "c": 7.091}, "sites": [["Ba", "1a", 0, 0, 0], ["Ba", "2d", "1/3", "2/3", 0.2985], ["Ca", "1b", 0, 0, 0.5], ["P", "2d", "1/3", "2/3", 0.7315], ["N", "6i", 0.182, 0.818, 0.7205]], "relaxed_in": "r²SCAN", "starting_structure": "a calculated one from the Alexandria database"}, "values": {"has_imaginary_modes": true, "most_imaginary_frequency_cm-1": -64, "most_imaginary_at": "M", "highest_frequency_cm-1": 1154, "optical_frequencies_at_gamma_cm-1": [73, 74, 76, 76, 79, 79, 95, 117, 125, 125, 155, 155, 169, 183, 183, 186, 186, 233, 233, 261, 270, 463, 487, 495, 495, 502, 502, 975, 980, 1086, 1086, 1086, 1086], "highest_longitudinal_frequency_at_gamma_cm-1": 1147, "frequencies_at_zone_boundary_cm-1": {"M": [-64, 60, 67, 67, 75, 83, 84, 101, 103, 142, 151, 155, 163, 164, 187, 192, 193, 207, 216, 226, 230, 246, 262, 308, 470, 471, 493, 505, 521, 524, 971, 972, 1082, 1084, 1097, 1154], "A": [-44, -44, 23, 23, 61, 78, 82, 99, 99, 113, 123, 124, 124, 150, 150, 178, 178, 186, 203, 203, 231, 231, 278, 322, 486, 486, 498, 498, 499, 499, 977, 977, 1082, 1082, 1090, 1090], "L": [31, 44, 69, 70, 78, 82, 91, 110, 121, 138, 145, 163, 166, 169, 184, 192, 200, 216, 222, 227, 228, 243, 265, 288, 466, 469, 496, 501, 520, 523, 971, 972, 1080, 1086, 1119, 1124]}, "dispersion_cm-1": {"(ζ, 0, 0)": {"ζ = 0": [0, 0, 0, 73, 74, 76, 76, 79, 82, 95, 117, 125, 155, 155, 159, 169, 183, 183, 186, 193, 233, 261, 270, 311, 463, 487, 495, 502, 502, 512, 975, 980, 1086, 1086, 1086, 1147], "ζ = 1/4*": [-41, 48, 65, 72, 78, 81, 85, 91, 94, 119, 134, 147, 157, 161, 171, 178, 180, 194, 199, 208, 233, 252, 286, 292, 465, 481, 492, 505, 512, 518, 972, 976, 1083, 1085, 1092, 1151], "ζ = 1/2": [-64, 60, 67, 67, 75, 83, 84, 101, 103, 142, 151, 155, 163, 164, 187, 192, 193, 207, 216, 226, 230, 246, 262, 308, 470, 471, 493, 505, 521, 524, 971, 972, 1082, 1084, 1097, 1154]}, "(ζ, ζ, 0)": {"ζ = 0": [0, 0, 0, 73, 74, 76, 76, 79, 82, 95, 117, 125, 155, 155, 159, 169, 183, 183, 186, 193, 233, 261, 270, 311, 463, 487, 495, 502, 502, 512, 975, 980, 1086, 1086, 1086, 1147], "ζ = 1/3*": [-67, 58, 58, 75, 75, 79, 95, 100, 100, 147, 162, 162, 181, 181, 184, 200, 200, 214, 214, 215, 233, 233, 247, 315, 469, 469, 491, 503, 525, 525, 970, 970, 1087, 1087, 1094, 1151], "ζ = 1/2": [-64, 60, 67, 67, 75, 83, 84, 101, 103, 142, 151, 155, 163, 164, 187, 192, 193, 207, 216, 226, 230, 246, 262, 308, 470, 471, 493, 505, 521, 524, 971, 972, 1082, 1084, 1097, 1154]}, "(0, 0, ζ)": {"ζ = 0": [0, 0, 0, 73, 74, 76, 76, 79, 79, 97, 117, 125, 125, 155, 155, 183, 183, 186, 186, 225, 233, 233, 270, 320, 486, 487, 495, 495, 502, 502, 975, 980, 1086, 1086, 1086, 1086], "ζ = 1/4*": [-28, -28, 45, 46, 46, 75, 78, 94, 94, 106, 115, 125, 125, 153, 153, 177, 177, 198, 198, 207, 232, 232, 275, 321, 486, 487, 496, 496, 501, 501, 976, 979, 1083, 1083, 1088, 1088], "ζ = 1/2": [-44, -44, 23, 23, 61, 78, 82, 99, 99, 113, 123, 124, 124, 150, 150, 178, 178, 186, 203, 203, 231, 231, 278, 322, 486, 486, 498, 498, 499, 499, 977, 977, 1082, 1082, 1090, 1090]}}, "density_of_states": {"bin_width_cm-1": 100, "percent_of_modes": [21, 26, 18, 1, 8, 8, 0, 0, 0, 6, 7, 4], "percent_imaginary": 1.3}, "mean_frequency_cm-1": null, "zero_point_energy_meV_per_atom": null, "vibrational_entropy_J_per_K_mol_atoms": null, "isochoric_heat_capacity_J_per_K_mol_atoms": null}, "ground_state": {"method": "r²SCAN", "program": "our DFT code", "energy_above_hull_meV_per_atom": 61, "magnetic_order": "none"}, "notes_on_the_results": {"notes": ["There are imaginary modes at 2 of the 4 wavevectors that were calculated. The lowest calculated mode is 64i cm⁻¹ at M. It has 50% of its kinetic energy on N, 38% on Ba and 10% on Ca, and moves the atoms mostly along c. N moves furthest. So the crystal would distort at 0 K, unless zero-point motion prevents it. Heat can make such a structure stable, which harmonic phonons can't show.", "The sums over the modes don't count as values, since they need every mode to be real. With every imaginary mode, which is 1.3% of all, taken as a real one of the same size, the sums over the zone give a mean frequency of 360 cm⁻¹, a zero-point energy of 67.0 meV per atom, and at 298 K an entropy of 26.4 and a heat capacity of 19.1 J/(K·mol of atoms). The lowest gap in the spectrum runs from 322 to 463 cm⁻¹.", "The remaining notes are on the crystal's structure and ground state.", "At its size, the gap in r²SCAN is typically 20 to 40% too narrow, by our tests, and can be under half the real one."]}, "run_times": {"this_property": ["Our DFT code, r²SCAN single point (12 atoms, 288 k-points): 16 s on 4 vCPUs (AMD EPYC).", "Our DFT code, r²SCAN single point, 41 runs: from 12 s (12 atoms, 288 k-points) to 69 s (24 atoms, 144 k-points) on 16 vCPUs, summing to 20 min.", "Our DFT code, r²SCAN DFPT permittivity and Born charges with their ground state (12 atoms, 5×5×5 k-mesh, further k-points of its own for the field's response): 23 s on 16 vCPUs (AMD EPYC).", "phonopy, phonon spectrum and thermal properties from given force constants (12 atoms): 3 s on 4 vCPUs (AMD EPYC).", "phonopy, phonon density of states from given force constants (12 atoms): 2 s on 4 vCPUs (AMD EPYC).", "phonopy, phonon dispersion from given force constants (12 atoms): 2 s on 4 vCPUs (AMD EPYC).", "Together these used 5.4 vCPU-hours."]}}